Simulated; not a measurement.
{"formula": "MnNiPdAl", "space_group": "I-4m2", "property": "orbital make-up of the electronic states", "method": {"name": "r²SCAN, with Löwdin's projections of the states", "program": "our DFT code", "known_error": "In our tests on 61 crystals, our DFT code and VASP agreed within 0.05 eV on a centre and 1 point on a share nine times in ten, but another choice of orbitals often changes a share by 10 to 60% of itself, and typically moves a centre by 0.1 eV, or by 0.3 for an early metal's d and 0.7 for a metal's p."}, "notes": ["Our DFT code projects the states on free atoms' orbitals, made orthogonal by Löwdin's method, and our own script averages over energy, so counts and shares are approximate.", "A shell's centre is the mean energy of the middle 80% of its filled states, over all its element's atoms, and its marks are the means around their 10% and 90% points. Its count includes its share of the bonds, so a formally empty shell has one too.", "Energies are from the Fermi level, and states are counted down to −12 eV, or −17 for Al 3p. A shell may have gaps between its marks, so its centre is a mean and needn't be a level. Weight in a distant band can pull a mark far out, and the centre too.", "Densities of states are of both spins, and are converged to about 5%, except beside narrow peaks and in dips. Those at the Fermi level are averaged over about 0.1 eV, so beside a steep edge they take in its tail.", "The rest of the states lies in shells that aren't named, such as most elements' outer s, or in no orbital, as between the atoms. Most metals' empty p shells aren't projected on, so their neighbours' counts and shares take in part of that weight.", "The remaining notes are on the crystal's structure and ground state.", "r²SCAN can give a metal moments that are too large, or that the real one lacks, and can choose the wrong order."], "structure": {"cell": {"a": 4.023, "c": 6.589}, "sites": [["Mn", "2a", 0, 0, 0], ["Ni", "2c", 0, 0.5, 0.25], ["Pd", "2d", 0, 0.5, 0.75], ["Al", "2b", 0, 0, 0.5]], "relaxed_in": "r²SCAN", "starting_structure": "a calculated one from the Alexandria database"}, "values": {"filled_shells": {"Mn 3d": {"electrons_per_atom": 5.6, "centre_eV": -3.12, "lower_mark_eV": -5.2, "upper_mark_eV": -1.4}, "Ni 3d": {"electrons_per_atom": 8.9, "centre_eV": -2.24, "lower_mark_eV": -3.9, "upper_mark_eV": -1.3}, "Pd 4d": {"electrons_per_atom": 9.3, "centre_eV": -4.23, "lower_mark_eV": -5.7, "upper_mark_eV": -2.1}, "Al 3p": {"electrons_per_atom": 2.6, "centre_eV": -3.82, "lower_mark_eV": -6.7, "upper_mark_eV": -0.8}}, "states_at_the_fermi_level_per_eV_per_atom": 0.37, "mean_states_per_eV_per_atom_in_ranges_from_the_fermi_level": {"−1.5 to 0 eV": 0.44, "−0.3 to 0 eV": 0.34, "0 to 0.3 eV": 0.47, "0 to 1.5 eV": 0.45}, "shares_at_the_fermi_level_percent": {"Ni 3d": 27, "Al 3p": 25, "Mn 3d": 18, "Pd 4d": 12, "the rest": 18}, "states_at_the_fermi_level_per_eV_per_atom_of_its_element": {"Mn 3d": 0.26, "Ni 3d": 0.4, "Pd 4d": 0.18, "Al 3p": 0.36}}, "ground_state": {"method": "r²SCAN", "program": "our DFT code", "energy_above_hull_meV_per_atom": 58, "magnetic_order": "ferromagnetic"}, "notes_on_the_results": {"notes": ["Within 1.5 eV of the Fermi level the density of states, per eV and atom and averaged over about 0.1 eV, is highest (1.01) at the lower end of that range. Within 1.5 eV of the Fermi level it is lowest (0.33) at −0.25 eV."]}, "run_times": {"this_property": ["Our DFT code, r²SCAN single point with density of states (4 atoms, 11×11×11 k-mesh, 20×20×20 k-mesh for the density of states, spin-polarised): 34 s on 16 vCPUs (Intel Xeon)."]}}